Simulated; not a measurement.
{"formula": "BaTh(PO4)2", "space_group": "C2/c", "property": "lattice thermal conductivity", "of": {"temperature_K": 300}, "method": {"name": "the phonons' Boltzmann equation with three-phonon, four-phonon and isotope scattering, and wave-like tunnelling between branches, on forces from r²SCAN", "program": "The DFT code, phono3py 4.13 and FourPhonon 1.3, with our own scripts for the force constants", "known_error": "In our test of r²SCAN near 300 K on 44 crystals that are bonded in three dimensions, it lay typically 13% above single crystals' measured values and 50% above polycrystals', and one in ten was off by a factor of 2."}, "notes": ["The crystal is taken as perfectly ordered, and any mixing of its elements on one kind of site, as in a solid solution, would usually lower the conductivity, and greatly if their masses differ widely.", "The conductivity is a mean over directions, for the perfect lattice as it is at 0 K, whether or not that survives to this temperature.", "The force constants were fitted to the forces in 70 randomly displaced supercells, with Born charges found by perturbation theory with r²SCAN.", "The strongest bonds set the cubic forces' share, which says little of a loosely held atom.", "The carriers' medians are weighted by the heat that each mode carries, and that of the free path needn't be the product of the other two. These medians follow whichever modes still carry the heat, so more scattering can raise them.", "Branches are counted from the lowest at each wavevector.", "The phonons' mesh has 270 wavevectors, and a listed mode's share of the heat is that of all its equivalent wavevectors together. The modes nearest Γ also stand for the longer waves that the mesh misses, so their shares, and those of the lowest frequencies, depend on the mesh.", "Tunnelling between branches is in the conductivity, and is left out of the shares of the heat and of the medians.", "Wavevectors q are in the reciprocal axes of the conventional cell.", "The vibrations are calculated without spin–orbit coupling, which can shift them with such heavy atoms.", "The remaining notes are on the crystal's structure and ground state.", "The gap in r²SCAN is typically 20 to 30% too narrow, by our tests.", "With spin–orbit coupling a gap in r²SCAN is usually too narrow, so it needn't be nearer the real one than the gap without."], "structure": {"cell": {"a": 12.769, "b": 5.453, "c": 9.544, "beta": 101.76}, "sites": [["Ba", "4c", 0.25, 0.25, 0], ["Th", "4e", 0, 0.1774, 0.25], ["P", "8f", 0.0919, 0.2654, 0.6089], ["O", "8f", 0.0267, 0.1905, 0.9116], ["O", "8f", 0.1112, 0.4819, 0.1801], ["O", "8f", 0.1274, 0.2775, 0.4641], ["O", "8f", 0.1537, 0.0603, 0.7034]], "relaxed_in": "r²SCAN", "starting_structure": "a calculated one from the Materials Project"}, "values": {"conductivity_W_per_m_K": 1.4, "conductivity_by_axis_W_per_m_K": {"a": 1.1, "b": 1.7, "c": 1.4}, "principal_conductivities_W_per_m_K": [1.0, 1.4, 1.7], "isotopically_pure_conductivity_W_per_m_K": 1.4, "conductivity_in_100_nm_grains_W_per_m_K": 1.2, "conductivity_by_axis_within_one_100_nm_grain_W_per_m_K": {"a": 0.91, "b": 1.5, "c": 1.3}, "frequency_below_which_heat_is_carried_in_100_nm_grains_cm-1": {"50%": 51, "90%": 280}, "percent_of_heat_by_the_lowest_three_branches_in_100_nm_grains": 52, "lattice_thermal_diffusivity_mm2_per_s": 0.66, "isochoric_heat_capacity_MJ_per_m3_K": 2.09, "heat_carriers": {"median_free_path_nm": 7.8, "median_speed_km_per_s": 2.1, "median_lifetime_ps": 4.1, "percent_of_heat_capacity_that_carries_half_the_heat": 1.2}, "frequency_below_which_heat_is_carried_cm-1": {"50%": 47, "90%": 249}, "percent_of_heat_by_frequency_cm-1": {"0 to 100": 78, "100 to 200": 8, "200 to 300": 5, "300 to 400": 0, "400 to 500": 2, "500 to 600": 3, "over 600": 3}, "percent_of_heat_by_branch": {"1": 16, "2": 22, "3": 20, "4": 3, "5": 4, "6": 2, "7 to 72": 33}, "modes_that_carry_the_most_heat": [{"branch": 3, "at": "q = (1/3, 0, 0)", "equivalent_wavevectors": 2, "frequency_cm-1": 39, "speed_km_per_s": 4.2, "lifetime_ps": 13, "percent_of_heat": 4.4}, {"branch": 2, "at": "q = (0, 0, 1/5)", "equivalent_wavevectors": 2, "frequency_cm-1": 21, "speed_km_per_s": 2.9, "lifetime_ps": 31, "percent_of_heat": 3.8}, {"branch": 3, "at": "q = (0, 1/9, 0)", "equivalent_wavevectors": 2, "frequency_cm-1": 34, "speed_km_per_s": 4.6, "lifetime_ps": 12, "percent_of_heat": 3.3}, {"branch": 2, "at": "q = (0, 1/9, 0)", "equivalent_wavevectors": 2, "frequency_cm-1": 21, "speed_km_per_s": 3.0, "lifetime_ps": 22, "percent_of_heat": 2.7}, {"branch": 3, "at": "q = (0, 1/9, 1/5)", "equivalent_wavevectors": 4, "frequency_cm-1": 47, "speed_km_per_s": 3.7, "lifetime_ps": 7.0, "percent_of_heat": 2.5}, {"branch": 3, "at": "q = (1/3, 1/9, 0)", "equivalent_wavevectors": 4, "frequency_cm-1": 46, "speed_km_per_s": 3.6, "lifetime_ps": 6.4, "percent_of_heat": 2.4}, {"branch": 3, "at": "q = (0, 0, 1/5)", "equivalent_wavevectors": 2, "frequency_cm-1": 29, "speed_km_per_s": 3.9, "lifetime_ps": 8.7, "percent_of_heat": 1.9}, {"branch": 1, "at": "q = (1/3, 1/9, 0)", "equivalent_wavevectors": 4, "frequency_cm-1": 24, "speed_km_per_s": 2.7, "lifetime_ps": 8.5, "percent_of_heat": 1.8}], "heat_capacity_weighted_anharmonic_linewidth_percent_of_frequency": 2.8, "cubic_forces_at_classical_thermal_displacements_percent_of_harmonic": 13, "four_phonon_percent_of_heat_carrying_phonons_scattering": 12, "tunnelling_percent_of_conductivity": 20}, "ground_state": {"method": "r²SCAN", "program": "dft", "energy_above_hull_meV_per_atom": 0, "magnetic_order": "none"}, "notes_on_the_results": {"notes": ["The direction of the lowest principal value lies 3° from the normal to b and c.", "The conductivity would be 12% higher without four-phonon scattering, and unchanged in the relaxation-time approximation.", "Our own correction for the longest sound waves, which phono3py's mesh samples poorly, gives 12% of the conductivity.", "The grains' walls are taken to scatter every phonon. The conductivity in grains includes 0.28 W/(m K) of tunnelling, which was calculated again with the walls' scattering added to the modes' widths. The values by axis within one grain include tunnelling.", "Tunnelling isn't calculated again for the mean values without four-phonon scattering and with one isotope of each element, but is held at 0.28 W/(m K).", "By the fitted force constants, the lowest optical mode at Γ is 51 cm⁻¹, with 90% of its kinetic energy on Ba; and the lowest mode of the waves that double the cell, at the zone-boundary point q = (1, 0, 0), is 29 cm⁻¹, moving the atoms mostly along b, with 57% of its kinetic energy on Th, 29% on O and 14% on P. Under 40 cm⁻¹ the fit can be off by tens of cm⁻¹, and can hide a weak instability. A mode can be low because its atoms are heavy, so these shares needn't show which atom is held most loosely.", "A separate calculation of its harmonic spectrum, by frozen waves, found no imaginary mode at its own wavevectors."]}, "run_times": {"this_property": ["Drawing of randomly displaced supercells: 3 s on 4 vCPUs (AMD EPYC).", "r²SCAN single point, 74 runs: from 10 s (72 atoms, 4 k-points) to 38 s (120 atoms, 4 k-points) on 16 vCPUs, summing to 24 min.", "r²SCAN DFPT permittivity and Born charges with their ground state (24 atoms, 30 k-points, further k-points of its own for the field's response): 13 s on 16 vCPUs (AMD EPYC).", "phono3py and FourPhonon, phonon Boltzmann transport with three-phonon scattering and randomly sampled four-phonon processes, after a fit of force constants to given forces (24 atoms, 270 three-phonon q-points): 7.5 min on 16 vCPUs (Intel Xeon).", "Together these used 8.5 vCPU-hours."]}}